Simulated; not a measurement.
{"formula": "BaAg2SiSe3S", "space_group": "Cm", "property": "phonon spectrum", "method": {"name": "harmonic phonons by finite displacements in r²SCAN+rVV10", "program": "Our DFT code for the forces and phonopy 4.13 for the dynamical matrices, with our own scripts for the force constants, their interpolation and the sums", "known_error": "In our tests of r²SCAN, 11 of 136 crystals with a measured structure had an imaginary mode, and in 7 crystals whose lowest mode was at 20i to 73i cm⁻¹, VASP's lay within 9 cm⁻¹ of it. Those tests had phonopy's usual interpolation, and not this one, which hasn't been tested against measurement. It's least sure for the softest sound waves, which it can make too stiff or too soft, above all in layers, chains or molecules."}, "notes": ["The force constants are from frozen waves at 6 distinct wavevectors, on a superlattice that is at least 12 Å across.", "The LO–TO splitting is from Born charges and ε∞ found by perturbation theory in our DFT code with r²SCAN.", "The optical frequencies at Γ are without the shift of the longitudinal modes.", "The zone's boundary is listed only where a wave doubles the cell.", "A negative frequency is an imaginary one.", "Wavevectors q are in the reciprocal axes of the conventional cell. After ≡ comes the shortest equivalent one.", "The remaining notes are on the crystal's structure and ground state.", "r²SCAN+rVV10 puts Cu's and Ag's filled d levels too high, so such a compound's gap is typically 0.6 to 1.1 eV too narrow, and can close."], "caution": "Some of these results are doubtful; see the notes after them.", "values": {"has_imaginary_modes": true, "most_imaginary_frequency_cm-1": -13, "most_imaginary_at": "Γ", "highest_frequency_cm-1": 521, "optical_frequencies_at_gamma_cm-1": [-13, 37, 40, 51, 79, 80, 100, 111, 116, 124, 129, 145, 151, 157, 188, 192, 242, 271, 404, 413, 499], "highest_longitudinal_frequency_at_gamma_cm-1": 521, "frequencies_at_zone_boundary_cm-1": {"q = (1, 0, 0) ≡ (0, 1, 0)": [15, 28, 38, 41, 48, 50, 74, 83, 93, 94, 98, 117, 122, 125, 144, 150, 173, 182, 189, 235, 275, 418, 420, 507], "q = (0, 0, 1/2)": [23, 27, 34, 39, 45, 48, 70, 81, 84, 98, 104, 117, 119, 130, 142, 158, 173, 173, 188, 241, 274, 416, 423, 506], "q = (1/2, 1/2, 0)": [23, 29, 46, 49, 53, 64, 68, 72, 80, 92, 98, 113, 119, 130, 146, 153, 171, 183, 189, 238, 276, 416, 428, 503], "q = (1, 0, 1/2)": [25, 39, 39, 40, 68, 70, 74, 77, 80, 100, 103, 107, 108, 137, 146, 155, 167, 180, 188, 237, 275, 425, 427, 513], "q = (1/2, 1/2, 1/2)": [25, 27, 46, 48, 56, 65, 72, 75, 79, 96, 96, 106, 122, 135, 143, 152, 165, 182, 192, 239, 274, 409, 423, 513]}, "dispersion_cm-1": {"(ζ, 0, 0)": {"ζ = 0": [-13, 0, 0, 0, 37, 40, 51, 79, 80, 111, 114, 121, 125, 129, 145, 151, 157, 191, 197, 242, 271, 413, 425, 499], "ζ = 1/4*": [8, 23, 23, 39, 40, 48, 57, 75, 78, 105, 111, 119, 121, 128, 146, 151, 163, 190, 193, 241, 273, 416, 424, 500], "ζ = 1/2*": [23, 28, 36, 52, 53, 60, 62, 70, 84, 101, 106, 115, 118, 126, 145, 151, 170, 185, 189, 239, 275, 422, 422, 503], "ζ = 3/4*": [21, 28, 39, 48, 49, 57, 68, 76, 89, 101, 105, 115, 121, 124, 142, 150, 173, 183, 188, 236, 276, 419, 421, 506], "ζ = 1": [15, 28, 38, 41, 48, 50, 74, 83, 93, 94, 98, 117, 122, 125, 144, 150, 173, 182, 189, 235, 275, 418, 420, 507]}, "(0, ζ, 0)": {"ζ = 0": [-13, 0, 0, 0, 37, 40, 51, 79, 81, 100, 116, 124, 126, 133, 145, 151, 158, 188, 192, 247, 271, 404, 430, 499], "ζ = 1/4*": [-9, 15, 17, 35, 40, 44, 51, 75, 82, 101, 114, 118, 125, 132, 141, 152, 163, 188, 192, 245, 272, 406, 429, 500], "ζ = 1/2*": [8, 28, 30, 40, 46, 61, 65, 66, 83, 101, 106, 113, 120, 130, 140, 153, 169, 186, 191, 240, 274, 411, 426, 503], "ζ = 3/4*": [13, 34, 37, 40, 47, 49, 77, 81, 87, 95, 99, 114, 121, 128, 141, 152, 172, 183, 190, 237, 275, 415, 422, 506], "ζ = 1": [15, 28, 38, 41, 48, 50, 74, 83, 93, 94, 98, 117, 122, 125, 144, 150, 173, 182, 189, 235, 275, 418, 420, 507]}, "(0, 0, ζ)": {"ζ = 0": [-13, 0, 0, 0, 37, 40, 51, 79, 80, 103, 111, 123, 129, 135, 146, 151, 157, 189, 196, 242, 272, 408, 413, 514], "ζ = 1/8*": [-8, 15, 16, 34, 37, 43, 55, 76, 80, 103, 111, 121, 121, 133, 146, 152, 162, 189, 193, 241, 272, 409, 414, 513], "ζ = 1/4*": [13, 28, 28, 37, 41, 63, 65, 69, 81, 102, 102, 116, 116, 130, 146, 154, 169, 185, 190, 241, 273, 412, 418, 510], "ζ = 3/8*": [19, 34, 34, 39, 43, 48, 72, 82, 88, 90, 102, 116, 116, 129, 144, 157, 172, 177, 189, 241, 274, 415, 421, 507], "ζ = 1/2": [23, 27, 34, 39, 45, 48, 70, 81, 84, 98, 104, 117, 119, 130, 142, 158, 173, 173, 188, 241, 274, 416, 423, 506]}}, "density_of_states": {"bin_width_cm-1": 40, "percent_of_modes": [12, 21, 18, 15, 12, 3, 5, 0, 0, 0, 8, 0, 4, 0], "percent_imaginary": 0.1}, "mean_frequency_cm-1": null, "zero_point_energy_meV_per_atom": null, "vibrational_entropy_J_per_K_mol_atoms": null, "isochoric_heat_capacity_J_per_K_mol_atoms": null}, "structure": {"cell": {"a": 8.171, "b": 9.932, "c": 6.347, "beta": 129.27}, "sites": [["Ag", "4b", 0, 0.2435, 0], ["Ba", "2a", 0.4861, 0, 0.4889], ["Si", "2a", -0.0059, 0, 0.513], ["Se", "2a", 0.6525, 0, 0.1233], ["Se", "4b", 0.1473, 0.1893, 0.5059], ["S", "2a", 0.0221, 0, 0.8692]], "relaxed_in": "r²SCAN+rVV10", "starting_structure": "a calculated one from the Open Quantum Materials Database"}, "ground_state": {"method": "r²SCAN+rVV10", "program": "our DFT code", "energy_above_hull_meV_per_atom": 11, "magnetic_order": "none"}, "notes_on_the_results": {"notes": ["For the interpolation, each force constant, apart from the dipoles' part, which is summed by Ewald's method, is shared among its pair's periodic images, with weights that fall as the seventh power of their distance, and the shares are then adjusted to meet Born and Huang's conditions of rotational invariance and zero stress. That leaves the modes at the superlattice's own wavevectors as they were calculated.", "There are imaginary modes at 1 of the 6 wavevectors that were calculated. The lowest calculated mode is 13i cm⁻¹ at Γ. It has 99% of its kinetic energy on Ag, and moves the atoms mostly along a. Ag moves furthest. So the crystal would probably distort at 0 K, unless zero-point motion prevents it. Heat can make such a structure stable, which harmonic phonons can't show.", "The sums over the modes don't count as values, since they need every mode to be real. With every imaginary mode, which is 0.1% of all, taken as a real one of the same size, the sums over the zone give a mean frequency of 155 cm⁻¹, a zero-point energy of 28.9 meV per atom, and at 298 K an entropy of 41.2 and a heat capacity of 23.3 J/(K·mol of atoms). The lowest gap in the spectrum runs from 197 to 235 cm⁻¹.", "The dispersion's lines are in the reciprocal axes of the conventional cell, and run from Γ up to the wave that doubles the primitive cell. A point with * is interpolated, which is least sure for the lowest branches, and can make a real mode imaginary, or an imaginary one real. At ζ = 0 the longitudinal modes have their shift for that direction."]}, "run_times": {"this_property": ["Our DFT code, r²SCAN+rVV10 single point, 121 runs: from 12 s (8 atoms, 360 k-points) to 48 s (16 atoms, 180 k-points) on 16 vCPUs, summing to 65 min.", "Our DFT code, r²SCAN DFPT permittivity and Born charges with their ground state (8 atoms, 5×5×5 k-mesh, further k-points of its own for the field's response): 36 s on 16 vCPUs (AMD EPYC).", "phonopy, phonon spectrum and thermal properties from given force constants (8 atoms): 2 s on 4 vCPUs (Intel Xeon).", "phonopy, phonon spectrum and thermal properties from given force constants (8 atoms): 10 s on 1 vCPU (Intel Xeon).", "phonopy, phonon density of states from given force constants (8 atoms): 3 s on 1 vCPU (Intel Xeon).", "phonopy, phonon dispersion from given force constants (8 atoms): 1 s on 1 vCPU (Intel Xeon).", "Together these used 17 vCPU-hours."]}}